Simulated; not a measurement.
{"material": "ZrO2 with Al on 6.25% of the cation sites and Cl on 3.12% of the anion sites, stress-free", "wanted": "its permittivity, stiffness and piezoelectric constants", "series": ["ZrO2 with 2 Al on cation sites and 2 X on anion sites, in a cell of 32 formula units, stress-free: the element X changes", "Fluorite oxides with 2 Al on cation sites and 2 Cl on anion sites, in a cell of 32 formula units, stress-free: the host changes", "ZrO2 with n Al on cation sites and n Cl on anion sites, in a cell of 32 formula units, stress-free: the number n changes", "ZrO2 with 2 X on cation sites and 2 Cl on anion sites, in a cell of 32 formula units, stress-free: the element X changes"], "method": "Plane-wave PAW DFT in our DFT code, at 0 K, in a neutral periodic cell of 32 formula units, Zr30Al2O62Cl2, with a smooth cutoff centred at 570 eV (510 in HSE06). Structures were searched with the learned potential PET-MAD, and relaxed on the forces of r²SCAN+rVV10. The cations are in one fixed quasi-random arrangement. Vacancies and guest anions are on the lowest sites that a search of each stress-free phase found. The search for the tetragonal phase leans against forms in which Hf and Zr lose their eighth bond, so such a form can lie lower. The cell's edges are relaxed and its angles held, but for the monoclinic one. Values in r²SCAN, PBEsol, LDA and HSE06 are each relaxed again in that functional, on its own lattice. Gaps are between the last filled and the first empty level on four k-points that include Γ, after a search for lower electronic states. Optical permittivities and Born charges are by perturbation theory, on k-points that our DFT code refines. The ions' harmonic response, the stiffness and the Berry phases are by finite differences on the k-point (¼, ¼, ¼), and in HSE06 on those four points.", "definitions": "Permittivities are relative and at fixed strain, stiffnesses are at fixed field, and piezoelectric constants are the proper ones. All are those of one domain, with no part from moving walls, hopping defects or a change of phase. Axes 1, 2 and 3 are x, y and z, which lie along or near each cell's a, b and c. In the polar phase a is the long axis, and c points along the polarisation as counted from the fluorite structure. The tetragonal phase has a cell like the fluorite's, and its fourfold axis is that of its largest shift, which is usually a. d33f is along c, with the plane across it clamped. A mean is a third of the trace. The effective polar frequency is that at which one vibration with all the Born charges' strength would give the ions' part of the permittivity. The shifts are means along axis 3, for a field or a strain along it, and linearity is tested only there. Coordinations are Hoppe's effective ones.", "known_errors": ["Mean errors of r²SCAN+rVV10 against measurements at room temperature, with marks that were set beforehand: monoclinic and polar fluorites' static permittivity, 17% on 4 values (mark 25%); bulk yttria-stabilised zirconia's static permittivity, 21% on 4 values (mark 20%) and 44% on 1 change with doping, which misses; doped tetragonal and cubic films' static permittivity, 41% on 6 values (mark 25%), which misses; yttria-stabilised zirconia's optical permittivity, 9% on 1 value (mark 10%).", "For HfO2 and its alloys alone, the sizes were off by these amounts: static permittivity −31 to +145% (8 values).", "For ZrO2 and its alloys alone, the sizes were off by these amounts: static permittivity −11 to +27% (6 values); optical permittivity +9% (1 value).", "Laboratories differ by up to about half on these permittivities. Stiffnesses, piezoelectric constants, strained films and uncompensated vacancies weren't checked against measurements.", "Against denser k-meshes, in one or two doped cells, the semilocal permittivities, stiffnesses and e33 moved by 0.2% at most, and the shears' e by under 2%, but the one k-point splits tetragonal HfO2's two equal principal values by up to 6%.", "In 16 polar cells VASP, along our DFT code's patterns of shifts, differed on average by 2.9% in the ions' part of ε33, 3.7% in e33 and 0.6% in C33.", "In 3 doped hafnias, the standard deviation between two or three quasi-random arrangements was 0 to 2% in the monoclinic phase's mean static permittivity, 1 to 5% in the polar one's, 18 to 39% in the tetragonal one's and 7 to 43% in e33.", "In 5 doped zirconias, the standard deviation between two or three quasi-random arrangements was 0 to 1% in the monoclinic phase's mean static permittivity, 1 to 10% in the polar one's, 2 to 7% in the tetragonal one's and 3 to 32% in e33."], "doubts": ["Some of these results are doubtful; see the notes after them."], "phases": {"polar orthorhombic (Pca2₁)": {"mean_static_permittivity": {"r²SCAN+rVV10": 26.2, "r²SCAN": 27.2, "PBEsol": 27.6, "LDA": 25.6, "HSE06": 26.3}, "static_permittivity_11_22_33": {"r²SCAN+rVV10": [20.0, 27.8, 30.8], "r²SCAN": [20.2, 29.2, 32.1], "PBEsol": [21.1, 29.8, 31.7], "LDA": [20.1, 27.3, 29.4], "HSE06": [19.7, 28.2, 31.1]}, "mean_optical_permittivity": {"r²SCAN+rVV10": 4.95, "r²SCAN": 4.92, "PBEsol": 5.41, "LDA": 5.4, "HSE06": 4.59}, "e33_C_per_m2": {"r²SCAN+rVV10": -1.99, "r²SCAN": -1.86, "PBEsol": -1.94, "LDA": -2.08, "HSE06": -1.87}, "e31_C_per_m2": {"r²SCAN+rVV10": -2.59, "r²SCAN": -2.92, "PBEsol": -2.48, "LDA": -1.89, "HSE06": -3.12}, "e32_C_per_m2": {"r²SCAN+rVV10": -2.38, "r²SCAN": -2.36, "PBEsol": -2.32, "LDA": -2.24, "HSE06": -2.3}, "e15_C_per_m2": {"r²SCAN+rVV10": -0.42, "r²SCAN": -0.49, "PBEsol": -0.42, "LDA": -0.3, "HSE06": -0.55}, "e24_C_per_m2": {"r²SCAN+rVV10": 0.56, "r²SCAN": 0.51, "PBEsol": 0.62, "LDA": 0.69, "HSE06": 0.36}, "d33_pm_per_V": {"r²SCAN+rVV10": -2.9, "r²SCAN": -2.5, "PBEsol": -2.9, "LDA": -3.6, "HSE06": -2.7}, "d31_pm_per_V": {"r²SCAN+rVV10": -7.0, "r²SCAN": -10.0, "PBEsol": -6.7, "LDA": -3.0, "HSE06": -12.3}, "d32_pm_per_V": {"r²SCAN+rVV10": -3.5, "r²SCAN": -3.1, "PBEsol": -3.6, "LDA": -3.7, "HSE06": -2.5}, "d15_pm_per_V": {"r²SCAN+rVV10": -7.0, "r²SCAN": -10.2, "PBEsol": -7.4, "LDA": -4.2, "HSE06": -13.3}, "d24_pm_per_V": {"r²SCAN+rVV10": 6.7, "r²SCAN": 6.1, "PBEsol": 7.9, "LDA": 8.3, "HSE06": 4.0}, "d33f_pm_per_V": {"r²SCAN+rVV10": -5.57, "r²SCAN": -5.26, "PBEsol": -5.62, "LDA": -5.78, "HSE06": -5.22}, "C11_C22_C33_GPa": {"r²SCAN+rVV10": [288, 363, 363], "r²SCAN": [252, 360, 362], "PBEsol": [284, 351, 350], "LDA": [338, 371, 364], "HSE06": [232, 369, 368]}, "C23_C13_C12_GPa": {"r²SCAN+rVV10": [119, 77, 111], "r²SCAN": [119, 64, 98], "PBEsol": [117, 80, 112], "LDA": [125, 102, 137], "HSE06": [119, 52, 91]}, "C44_C55_C66_GPa": {"r²SCAN+rVV10": [81, 61, 101], "r²SCAN": [78, 49, 92], "PBEsol": [76, 58, 97], "LDA": [82, 71, 109], "HSE06": [80, 43, 91]}, "Hill_bulk_and_shear_moduli_GPa": {"r²SCAN+rVV10": [179, 92], "r²SCAN": [166, 85], "PBEsol": [176, 88], "LDA": [199, 97], "HSE06": [159, 83]}, "gap_eV": {"r²SCAN+rVV10": 4.31, "r²SCAN": 4.33, "PBEsol": 3.79, "LDA": 3.78, "HSE06": 5.47}, "lattice_constants_A": {"r²SCAN+rVV10": [5.326, 5.066, 5.098], "r²SCAN": [5.352, 5.076, 5.113], "PBEsol": [5.309, 5.056, 5.086], "LDA": [5.255, 5.021, 5.045], "HSE06": [5.342, 5.06, 5.1]}, "what_explains_them_in_r²SCAN+rVV10": {"volume_per_cation_site_A3": 34.39, "density_g_per_cm3": 5.815, "by_element": {"Al": {"coordination": 5.3, "bond_A": 1.925, "bader_charge_e": 2.58, "mean_born_charge_e": 3.32, "shift_against_O_pm_per_MV_per_cm": 0.61, "shift_against_O_pm_per_percent_of_strain": -0.7}, "Zr": {"coordination": 6.4, "bond_A": 2.138, "bader_charge_e": 2.68, "mean_born_charge_e": 5.35, "shift_against_O_pm_per_MV_per_cm": 1.14, "shift_against_O_pm_per_percent_of_strain": -1.41}, "O": {"coordination": 3.2, "bond_A": 2.12, "bader_charge_e": -1.36, "mean_born_charge_e": -2.66}, "Cl": {"coordination": 2.7, "bond_A": 2.411, "bader_charge_e": -0.77, "mean_born_charge_e": -1.14, "shift_against_O_pm_per_MV_per_cm": -0.74, "shift_against_O_pm_per_percent_of_strain": 0.93}}, "largest_shear_stress_that_the_held_shape_leaves_GPa": 0.6, "anions'_mean_polar_shift_A": 0.232, "vacancies'_and_guest_anions'_sites": [{"what": "Cl", "bonded_sites": ["Al", "Zr", "Zr"], "nearest_dopant_A": 2.0}, {"what": "Cl", "bonded_sites": ["Al", "Zr", "Zr"], "nearest_dopant_A": 2.0}], "effective_polar_frequency_per_cm": 291, "ions'_part_of_the_permittivity_33": {"linear": 25.8, "between fields of ±1 MV/cm": 25.9}, "with_the_ions_clamped": {"e33_C_per_m2": 0.56, "C33_GPa": 419}, "ions'_part_of_e33_C_per_m2": {"linear": -2.55, "between strains of ±0.5%": -2.55}}}, "tetragonal (P4₂/nmc)": {"mean_static_permittivity": {"r²SCAN+rVV10": 49.2, "r²SCAN": 60.3, "PBEsol": 54.2, "LDA": 39.5, "HSE06": 37.8}, "static_permittivity's_principal_values": {"r²SCAN+rVV10": [18.0, 62.5, 66.9], "r²SCAN": [18.2, 77.7, 84.9], "PBEsol": [19.3, 65.7, 77.6], "LDA": [19.7, 47.1, 51.6], "HSE06": [18.3, 47.2, 47.9]}, "mean_optical_permittivity": {"r²SCAN+rVV10": 4.99, "r²SCAN": 4.96, "PBEsol": 5.46, "LDA": 5.48, "HSE06": 4.61}, "Hill_bulk_and_shear_moduli_GPa": {"r²SCAN+rVV10": [175, 53]}, "gap_eV": {"r²SCAN+rVV10": 4.41, "r²SCAN": 4.43, "PBEsol": 3.85, "LDA": 3.82, "HSE06": 5.65}, "lattice_constants_A": {"r²SCAN+rVV10": [5.248, 5.099, 5.103], "r²SCAN": [5.277, 5.111, 5.115], "PBEsol": [5.224, 5.087, 5.092], "LDA": [5.151, 5.048, 5.056], "HSE06": [5.274, 5.096, 5.113]}, "share_of_Hf_and_Zr_with_eight_bonds_of_those_that_vacancies_allow": {"r²SCAN+rVV10": 1.0, "r²SCAN": 0.87, "PBEsol": 1.0, "LDA": 1.0, "HSE06": 0.53}, "what_explains_them_in_r²SCAN+rVV10": {"volume_per_cation_site_A3": 34.14, "density_g_per_cm3": 5.858, "by_element": {"Al": {"coordination": 4.0, "bond_A": 1.809, "bader_charge_e": 2.57, "mean_born_charge_e": 3.08, "shift_against_O_pm_per_MV_per_cm": 0.28}, "Zr": {"coordination": 6.3, "bond_A": 2.144, "bader_charge_e": 2.69, "mean_born_charge_e": 5.39, "shift_against_O_pm_per_MV_per_cm": 2.67}, "O": {"coordination": 3.0, "bond_A": 2.111, "bader_charge_e": -1.36, "mean_born_charge_e": -2.67}, "Cl": {"coordination": 3.4, "bond_A": 2.514, "bader_charge_e": -0.75, "mean_born_charge_e": -1.2, "shift_against_O_pm_per_MV_per_cm": 0.12}}, "largest_shear_stress_that_the_held_shape_leaves_GPa": 0.6, "anions'_mean_tetragonal_shift_along_a_b_c_A": [0.31, 0.0, 0.06], "vacancies'_and_guest_anions'_sites": [{"what": "Cl", "bonded_sites": ["Al", "Zr", "Zr", "Zr"], "nearest_dopant_A": 2.1}, {"what": "Cl", "bonded_sites": ["Al", "Zr", "Zr", "Zr"], "nearest_dopant_A": 2.1}], "effective_polar_frequency_per_cm": 202, "ions'_part_of_the_permittivity_33": {"linear": 61.0, "between fields of ±1 MV/cm": 60.1}}}, "monoclinic (P2₁/c)": {"mean_static_permittivity": {"r²SCAN+rVV10": 19.4, "r²SCAN": 19.8, "PBEsol": 20.5, "LDA": 19.3, "HSE06": 19.2}, "static_permittivity's_principal_values": {"r²SCAN+rVV10": [16.5, 20.2, 21.7], "r²SCAN": [16.8, 20.6, 22.0], "PBEsol": [17.5, 21.0, 23.0], "LDA": [16.2, 20.2, 21.5], "HSE06": [16.6, 19.9, 21.1]}, "mean_optical_permittivity": {"r²SCAN+rVV10": 4.79, "r²SCAN": 4.77, "PBEsol": 5.21, "LDA": 5.23, "HSE06": 4.46}, "Hill_bulk_and_shear_moduli_GPa": {"r²SCAN+rVV10": [203, 87]}, "gap_eV": {"r²SCAN+rVV10": 4.27, "r²SCAN": 4.29, "PBEsol": 3.67, "LDA": 3.52, "HSE06": 5.41}, "lattice_constants_A": {"r²SCAN+rVV10": [5.391, 5.156, 5.162], "r²SCAN": [5.405, 5.169, 5.173], "PBEsol": [5.367, 5.146, 5.168], "LDA": [5.28, 5.098, 5.165], "HSE06": [5.385, 5.159, 5.159]}, "what_explains_them_in_r²SCAN+rVV10": {"angles_deg": [90.0, 90.0, 98.8], "volume_per_cation_site_A3": 35.45, "density_g_per_cm3": 5.641, "by_element": {"Al": {"coordination": 5.2, "bond_A": 1.917, "bader_charge_e": 2.59, "mean_born_charge_e": 3.36, "shift_against_O_pm_per_MV_per_cm": 0.49}, "Zr": {"coordination": 6.4, "bond_A": 2.135, "bader_charge_e": 2.68, "mean_born_charge_e": 5.26, "shift_against_O_pm_per_MV_per_cm": 0.6}, "O": {"coordination": 3.3, "bond_A": 2.121, "bader_charge_e": -1.35, "mean_born_charge_e": -2.62}, "Cl": {"coordination": 2.8, "bond_A": 2.407, "bader_charge_e": -0.76, "mean_born_charge_e": -1.11, "shift_against_O_pm_per_MV_per_cm": -0.28}}, "vacancies'_and_guest_anions'_sites": [{"what": "Cl", "bonded_sites": ["Al", "Zr", "Zr"], "nearest_dopant_A": 2.0}, {"what": "Cl", "bonded_sites": ["Al", "Zr", "Zr"], "nearest_dopant_A": 2.0}], "effective_polar_frequency_per_cm": 343, "ions'_part_of_the_permittivity_33": {"linear": 15.3, "between fields of ±1 MV/cm": 15.3}}}}, "changes": {"from": "ZrO2, stress-free", "the polar phase's mean static permittivity": {"r²SCAN+rVV10": 1.2, "r²SCAN": 1.4, "PBEsol": 1.2, "LDA": 1.1, "HSE06": 1.5, "methods_agree_on_the_sign": "yes"}, "the polar phase's e33, in C/m²": {"r²SCAN+rVV10": -0.33, "r²SCAN": -0.38, "PBEsol": -0.38, "LDA": -0.3, "HSE06": -0.46, "methods_agree_on_the_sign": "yes"}, "the polar phase's d33 with its plane clamped, in pm/V": {"r²SCAN+rVV10": -1.14, "r²SCAN": -1.36, "PBEsol": -1.33, "LDA": -1.02, "HSE06": -1.66, "methods_agree_on_the_sign": "yes"}, "the tetragonal phase's mean static permittivity": {"r²SCAN+rVV10": 0.5, "r²SCAN": 3.5, "PBEsol": 2.7, "LDA": -0.7, "HSE06": -14.5, "methods_agree_on_the_sign": "no"}, "the monoclinic phase's mean static permittivity": {"r²SCAN+rVV10": -0.4, "r²SCAN": -0.3, "PBEsol": -0.1, "LDA": -0.2, "HSE06": 0.0, "methods_agree_on_the_sign": "too close to tell"}}, "r²SCAN+rVV10_structure_of_the_polar_phase": {"cell_A": [[10.653, 0.0, 0.0], [0.0, 10.131, 0.0], [0.0, 0.0, 10.195]], "fractional_positions": {"Al": "0.9432 0.9693 0.9686; 0.8066 0.4684 0.7203", "Zr": "0.9831 0.9896 0.5044; 0.0105 0.7552 0.7564; 0.0181 0.7596 0.2475; 0.9800 0.4881 0.9949; 0.9912 0.4999 0.4995; 0.0155 0.2486 0.7538; 0.0128 0.2668 0.2663; 0.7577 0.9893 0.7472; 0.7710 0.9986 0.2481; 0.7358 0.7616 0.0201; 0.7357 0.7547 0.5013; 0.7669 0.4930 0.2536; 0.7330 0.2558 0.9991; 0.7385 0.2594 0.5059; 0.4874 0.9949 0.0004; 0.4866 0.9951 0.4994; 0.4963 0.7633 0.7451; 0.5143 0.7615 0.2549; 0.4872 0.4942 0.0035; 0.4861 0.4964 0.4999; 0.5171 0.2585 0.7506; 0.5195 0.2594 0.2547; 0.2598 0.9971 0.7514; 0.2673 0.9936 0.2506; 0.2327 0.7551 0.0010; 0.2315 0.7616 0.5021; 0.2621 0.4960 0.7489; 0.2650 0.4923 0.2513; 0.2489 0.2649 0.9974; 0.2383 0.2584 0.5024", "O": "0.8483 0.8500 0.8731; 0.8827 0.8517 0.6241; 0.8634 0.8578 0.3714; 0.8963 0.8599 0.1163; 0.9346 0.5781 0.8105; 0.8195 0.5848 0.5712; 0.9350 0.5924 0.3237; 0.8201 0.5930 0.0791; 0.8537 0.3542 0.8646; 0.9005 0.3552 0.6205; 0.8661 0.3591 0.3764; 0.8895 0.3513 0.1232; 0.9296 0.0810 0.8210; 0.8176 0.0909 0.5771; 0.9312 0.0975 0.3308; 0.8128 0.0791 0.0588; 0.6036 0.8740 0.8797; 0.6310 0.8908 0.6274; 0.6145 0.8932 0.3790; 0.6401 0.8924 0.1336; 0.5654 0.6614 0.5712; 0.6832 0.6576 0.3251; 0.5710 0.6567 0.0822; 0.5929 0.3650 0.8971; 0.6602 0.3861 0.6469; 0.6165 0.3929 0.3859; 0.6408 0.3919 0.1338; 0.6755 0.1446 0.8286; 0.5715 0.1593 0.5722; 0.6855 0.1598 0.3251; 0.5710 0.1528 0.0846; 0.3513 0.8628 0.8732; 0.3805 0.8635 0.6228; 0.3630 0.8585 0.3752; 0.3973 0.8609 0.1234; 0.4248 0.6008 0.8318; 0.3207 0.5999 0.5794; 0.4319 0.5925 0.3257; 0.3173 0.5910 0.0783; 0.3583 0.3651 0.8718; 0.3941 0.3637 0.6251; 0.3644 0.3587 0.3755; 0.3923 0.3580 0.1249; 0.4296 0.0953 0.8275; 0.3212 0.0966 0.5790; 0.4332 0.0948 0.3279; 0.3226 0.0959 0.0766; 0.0884 0.8853 0.8964; 0.1321 0.8926 0.6349; 0.1119 0.8933 0.3823; 0.1591 0.8644 0.1460; 0.1770 0.6581 0.8238; 0.0703 0.6603 0.5777; 0.1805 0.6524 0.3331; 0.0679 0.6449 0.0749; 0.1106 0.3867 0.8795; 0.1422 0.3907 0.6271; 0.1168 0.3948 0.3799; 0.1405 0.3768 0.1300; 0.1837 0.1601 0.8244; 0.0707 0.1540 0.5768; 0.1814 0.1584 0.3288", "Cl": "0.6832 0.6172 0.8226; 0.0644 0.1168 0.0738"}}, "notes_on_the_results": {"doubts": ["The polar phase's softest strain has a modulus of 59 GPa in r²SCAN+rVV10, 47 GPa in r²SCAN, 56 GPa in PBEsol, 70 GPa in LDA and 40 GPa in HSE06, so the constants d that involve it are uncertain.", "In HSE06 the tetragonal cell has distorted with the cell's own period, and only 53% of the Hf and Zr that could have eight bonds keep them. That can halve its permittivity. The other methods are in a less distorted form."]}, "run_times": ["one phase's search with PET-MAD, and its r²SCAN+rVV10 relaxations in our DFT code, 6 runs (96 atoms): 970 to 4,423 s each on 8 vCPUs (AMD EPYC, Intel Xeon).", "r²SCAN+rVV10 relaxations and responses to fields and strains, for 3 phases, in our DFT code (96 atoms): 3,420 s on 16 vCPUs (AMD EPYC).", "the phases relaxed again in r²SCAN, in our DFT code, with steps from PET-MAD (96 atoms): 110 s on 8 vCPUs (AMD EPYC).", "r²SCAN relaxations and responses to fields and strains, for 3 phases, in our DFT code (96 atoms): 2,486 s on 16 vCPUs (Intel Xeon).", "the phases relaxed again in PBEsol, in our DFT code, with steps from PET-MAD (96 atoms): 152 s on 8 vCPUs (Intel Xeon).", "PBEsol relaxations and responses to fields and strains, for 3 phases, in our DFT code (96 atoms): 1,841 s on 16 vCPUs (Intel Xeon).", "the phases relaxed again in LDA, in our DFT code, with steps from PET-MAD (96 atoms): 184 s on 8 vCPUs (Intel Xeon).", "LDA relaxations and responses to fields and strains, for 3 phases, in our DFT code (96 atoms): 1,270 s on 16 vCPUs (AMD EPYC).", "HSE06 relaxations and responses to fields and strains, for 3 phases, in our DFT code (96 atoms): 369 s on one H100."]}